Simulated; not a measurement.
{"formula": "ScHf2Zn", "space_group": "I4/mmm", "property": "magnetic ground state among collinear orders", "method": {"name": "r²SCAN", "program": "dft", "known_error": "On metals with no moment on V to Ni or in an f shell in our tests, it told rightly whether a magnet has a net moment or is an antiferromagnet in 4 of 7, gave moments to 7 of 18 that have no magnetic order, and made weak magnets' moments several times too large. Its competing phases and elements may have used any of our builds. Put on one zero, their energies agreed within 0.13 meV per atom in nine of ten, but about one magnetic run in fifty ended in another state."}, "notes": ["The moments are spins alone, and a site's is that within a sphere whose radius is about 0.4 of its atom's shortest bond.", "A label such as Hf2 counts that element's sites, in the structure's order.", "The values with spin–orbit coupling rest on a further run, with no atom moved and the spins started along c. All the others leave it out."], "caution": "Some of these results are doubtful; see the notes after them.", "values": {"magnetic_order": "ferromagnetic", "kind_of_order_is_decided_in_this_method": false, "net_moment_μB_per_formula_unit": 0.12, "magnetisation_T": 0.017, "site_moments_μB": {"Sc": 0.04, "Hf2": 0.04}, "spin_polarisation_at_fermi_level_percent": -16, "with_spin_orbit": {"net_spin_moment_μB_per_formula_unit": 0.2}, "without_it_on_the_same_k_points": {"net_spin_moment_μB_per_formula_unit": 0.2}, "list_of_orders": [{"order": "parallel spins", "energy_meV_per_magnetic_atom": 0}, {"order": "no moments", "energy_meV_per_magnetic_atom": 0.4}]}, "structure": {"cell": {"a": 4.531, "c": 15.937}, "sites": [["Sc", "4e", 0, 0, 0.139], ["Hf", "4c", 0, 0.5, 0], ["Hf", "4e", 0, 0, 0.3651], ["Zn", "4d", 0, 0.5, 0.25]], "relaxed_in": "r²SCAN", "starting_structure": "a calculated one from the Alexandria database"}, "ground_state": {"method": "r²SCAN", "program": "dft", "energy_above_hull_meV_per_atom": 68}, "notes_on_the_results": {"notes": ["By their coarse meshes of k-points, the list's energies can be several meV off.", "The polarisation is averaged over about 0.1 eV, and is negative since it favours the minority spin.", "The magnetic order is undecided, since the lowest states are too close to rank with confidence. The values are for one of them. DFT often gives a metal weak moments that the real one lacks, so this one's may not be real.", "This is the lowest state found from eight collinear starts. The list's distances and energies, per magnetic atom, are from rougher runs with fewer k-points, on the structure relaxed from parallel spins. With the full k-points, and relaxed only where that promised a gain, the best other state lies 0.2 meV per magnetic atom higher. The atoms that count as magnetic here are all of the Sc and half of the Hf.", "Its states at the Fermi level have no value with spin–orbit coupling, since the ground state and the further runs with it and without it don't all have the same net moment, which may or may not be the coupling's doing."]}}